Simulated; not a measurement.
{"formula": "ZnO", "space_group": "P6_3mc", "property": "infrared spectrum", "method": {"name": "r²SCAN, from the harmonic vibrations at Γ and the Born charges", "program": "dft", "known_error": "In our tests of r²SCAN on 200 measured infrared and Raman lines of 41 crystals, half of the frequencies were within 1.6% and nine in ten within 7%, soft ones worst, but no intensity was compared with a measurement."}, "notes": ["By symmetry, the optical modes are 2E2, seen in Raman spectra alone; A1 + E1, seen in both Raman and infrared spectra; and 2B1, seen in neither.", "The lines are at their harmonic, transverse frequencies. Stability away from Γ wasn't calculated. Intensities are areas, averaged over directions and for a mole of the formula as it's written. A relative one has the largest as 100, and is null where symmetry forbids the line. Brackets give the direction of the field that is absorbed. Only the main shares of the kinetic energy are given. A line with no motion named may still stretch bonds.", "The remaining notes are on the crystal's structure and ground state.", "The gap of an oxide of Zn, Cd, In or tetravalent Sn in r²SCAN is often half the real one."], "structure": {"cell": {"a": 3.236, "c": 5.21}, "sites": [["Zn", "2b", "1/3", "2/3", 0], ["O", "2b", "1/3", "2/3", 0.3798]], "relaxed_in": "r²SCAN", "starting_structure": "a measured one from the Crystallography Open Database"}, "values": {"infrared_active_lines": 2, "strongest_line_cm-1": 398, "its_intensity_km_per_mol": 663, "total_intensity_km_per_mol": 1010, "highest_polar_longitudinal_frequency_cm-1": 567, "lines": [{"frequency_cm-1": 92, "symmetry": "E2", "relative_intensity": null, "raman_active": true, "kinetic_energy": "Zn 86%"}, {"frequency_cm-1": 259, "symmetry": "B1", "relative_intensity": null, "raman_active": false, "kinetic_energy": "Zn 99%"}, {"frequency_cm-1": 375, "symmetry": "A1 (∥ c)", "relative_intensity": 52, "raman_active": true, "kinetic_energy": "O 80%, Zn 20%", "motion": "stretches Zn–O"}, {"frequency_cm-1": 398, "symmetry": "E1 (⊥ c)", "relative_intensity": 100, "raman_active": true, "kinetic_energy": "O 80%, Zn 20%", "motion": "stretches Zn–O"}, {"frequency_cm-1": 430, "symmetry": "E2", "relative_intensity": null, "raman_active": true, "kinetic_energy": "O 86%", "motion": "stretches Zn–O"}, {"frequency_cm-1": 543, "symmetry": "B1", "relative_intensity": null, "raman_active": false, "kinetic_energy": "O 99%", "motion": "stretches Zn–O"}]}, "measured": ["The measured highest zone-centre phonon that isn't an LO mode is 552 cm⁻¹, the silent B1 mode, at 10 K, by inelastic neutron scattering, on a single crystal (Serrano et al., Physical Review B, 2010).", "A measured frequency includes anharmonicity, which a harmonic one leaves out, and a mode that the measurement doesn't see can lie higher.", "Measured: zone-centre LO phonon 583 cm⁻¹ (wurtzite, E1, bulk sample, Raman spectroscopy).", "Measured: zone-centre LO phonon 584 cm⁻¹ (wurtzite, E1, Raman).", "Measured: zone-centre LO phonon 72 meV (hexagonal, 300 K)."], "ground_state": {"method": "r²SCAN", "program": "dft", "energy_above_hull_meV_per_atom": 0, "magnetic_order": "none"}, "notes_on_the_results": {"notes": ["The measured lines, matched by symmetry and order, are from Ghosh et al. (arXiv:1109.2252; at 300 K).", "The Born charges, as means over directions and each element's atoms, are 2.11 for Zn and −2.11 for O."]}, "run_times": {"this_property": ["r²SCAN DFPT Γ-point phonons, permittivity and Born charges with their ground state (4 atoms, 600 k-points, 1,568-point k-mesh for the field's response in a reduced basis): 2.0 min on 4 vCPUs (Intel Xeon)."]}}